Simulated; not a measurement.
{"formula": "Eu2Ge2Se5", "space_group": "P2_1/c", "property": "refractive index and optical absorption", "method": {"name": "r²SCAN+rVV10 by independent particles, moved to HSE06's gap, without excitons, local fields, phonons or spin–orbit coupling", "program": "dft", "known_error": "Our tests don't cover a spectrum that fails its checks."}, "notes": ["Coordinates of k are in the reciprocal axes of the conventional cell.", "The remaining notes are on the crystal's structure and ground state.", "r²SCAN can make the volume of a compound of divalent Eu 5% too small.", "r²SCAN puts europium's filled 4f states too high, so the real gap may be much wider than r²SCAN's.", "r²SCAN+rVV10 can choose the wrong magnetic order, or give one to a crystal that really has none."], "caution": "Some of these results are doubtful; see the notes after them.", "values": {"refractive_index_at_589_nm": null, "onset_of_direct_absorption_at_1_per_μm_eV": null}, "structure": {"cell": {"a": 8.35, "b": 12.211, "c": 11.892, "beta": 130.62}, "sites": [["Eu", "4e", 0.0153, 0.1625, 0.4746], ["Eu", "4e", 0.4688, 0.6951, 0.5199], ["Ge", "4e", 0.1555, 0.0491, 0.1676], ["Ge", "4e", 0.4861, 0.0202, 0.6865], ["Se", "4e", 0.0589, 0.2058, 0.2249], ["Se", "4e", 0.1024, 0.0945, 0.944], ["Se", "4e", 0.2524, 0.5614, 0.9538], ["Se", "4e", 0.3137, 0.5072, 0.2824], ["Se", "4e", 0.4799, 0.7154, 0.789]], "relaxed_in": "r²SCAN+rVV10", "starting_structure": "a measured one from the Crystallography Open Database"}, "ground_state": {"method": "r²SCAN+rVV10", "program": "dft", "energy_above_hull_meV_per_atom": 0, "magnetic_order": "antiferromagnetic", "kind_of_order_is_decided_in_this_method": false}, "notes_on_the_results": {"notes": ["The unshifted direct gap is under 0.15 eV. The dipoles grow as one over that gap, and a shift doesn't shrink them, so the absorption near the edge can be far too high. So none of the figures in these notes is given as a value.", "Optical spectrum by independent particles, in the DFT code with r²SCAN+rVV10, without excitons, local fields, phonons or spin–orbit coupling. Every transition is moved up by 1.32 eV, which makes the least direct gap 1.42 eV, as in HSE06. That is also its band gap.", "The transition across r²SCAN+rVV10's least direct gap, at the zone-boundary point k = (0.5, 0, 0), is weak: its Kane energy 2|p|²/m is 0.03 eV, as a mean over polarisations. That is summed over the 10 transitions within about 0.03 eV of the lowest. The first one at that point whose mean Kane energy is 1 eV or more lies 1.87 eV higher.", "Averaged over polarisations, absorption reaches 1 per μm (10⁴ cm⁻¹) at 1.44 eV, which is 0.01 eV above the band gap of 1.42 eV, and 10 per μm at 1.56 eV. At 589 nm (2.10 eV) it is 17 per μm.", "The polarisations' onsets lie close together: their spread, from where one reaches 1 per μm to where all do, is 0.05 eV.", "Up to 8 eV, the mean ε₂, smoothed by 0.1 eV, has peaks of 8.9 at 1.8 eV and 10 at 6.9 eV.", "With the ions held, the mean permittivity is 8.85 in the static limit, for a long-wave index of 2.97 and a birefringence of 0.127. At 589 nm the mean refractive index is 2.30 (2.15 at 30° from a, 2.38 along b and 2.41 at 10° from c), with a birefringence of 0.260. That photon's energy lies above the direct gap, so the index there is the real part of a complex one, and can change fast with the wavelength. The mean index doesn't rise from 656 nm to 486, where it is 2.87 and 2.56, so it has no Abbe number.", "Sunlight (AM1.5G) offers 32.0 mA/cm² above the band gap of 1.42 eV, of which a film 500 nm thick on a mirror, with no reflection at its front, absorbs 31.4. With only the radiative loss of a perfect absorber with that gap, the film's efficiency would be 32.5%.", "The shift exceeds the gap that it corrects, so the strength of the absorption near the edge is uncertain. In a magnet one shift for all transitions is crude, and those within an ion's own shell, which colour many such crystals, are missing. r²SCAN+rVV10 misplaces the f levels of Eu, so the transitions from or to them are unreliable.", "The remaining notes are on the crystal's structure and ground state.", "Learned potentials relaxed some other structures of this formula and put them higher, and DFT didn't calculate them, so one may still be lower.", "The magnetic order is undecided, since the lowest states are too close to rank with confidence."]}, "run_times": {"this_property": ["HSE06 single point with band energies (36 atoms, 4 k-points, bands at 4 k-points, spin-polarised): 1.9 min on 32 vCPUs (Intel Xeon).", "r²SCAN+rVV10 single point with independent-particle optics (36 atoms, 96 k-points, 24-point k-mesh for the optics, 546 bands, k·p interpolation between the k-points, spin-polarised): 7.5 min on 16 vCPUs (Intel Xeon).", "r²SCAN+rVV10 single point with independent-particle optics (36 atoms, 96 k-points, 1 k-point for the optics, 141 empty bands, spin-polarised): 13 min on 16 vCPUs (AMD EPYC).", "Together these used 6.5 vCPU-hours."]}}